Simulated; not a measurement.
{"formula": "Mg2V3O8", "space_group": "C2/m", "property": "infrared spectrum", "method": {"name": "r²SCAN+U (U = 1 eV on V), from the harmonic vibrations at Γ and the Born charges, with those charges from Berry phases, and with the electronic permittivity in HSE06", "program": "dft", "known_error": "In our tests of r²SCAN on 200 measured infrared and Raman lines of 41 crystals, half of the frequencies were within 1.6% and nine in ten within 7%, soft ones worst, but no intensity was compared with a measurement; none of those tests was on a magnet."}, "notes": ["In our tests HSE06's electronic permittivity was 5% below the measured one in MnO, and 7 to 25% below PBEsol+U's in four oxides.", "By symmetry, the optical modes are 10Ag + 8Bg, seen in Raman spectra alone; and 7Au + 11Bu, seen in infrared spectra alone.", "Only a few kinds of bond are examined in naming a mode's motion, so it may also stretch others.", "The magnetic order has less symmetry than the atoms, and the modes are averaged over its domains, so any splitting that it causes is left out.", "The lines are at their harmonic, transverse frequencies. Stability away from Γ wasn't calculated. Intensities are areas, averaged over directions and for a mole of the formula as it's written. A relative one has the largest as 100, and is null where symmetry forbids the line. Brackets give the direction of the field that is absorbed. Only the main shares of the kinetic energy are given.", "The remaining notes are on the crystal's structure and ground state.", "r²SCAN+U can choose the wrong magnetic order, or give one to a crystal that really has none.", "A U can give moments to a compound with one d electron that really has none, as it does the metal SrVO₃, and VO₂, whose ions really pair."], "caution": "Some of these results are doubtful; see the notes after them.", "structure": {"cell": {"a": 10.312, "b": 5.971, "c": 4.773, "beta": 110.72}, "sites": [["Mg", "4i", 0.2754, 0, 0.8456], ["V", "2a", 0, 0, 0], ["V", "4h", 0, 0.27, 0.5], ["O", "4i", 0.1065, 0, 0.4006], ["O", "4i", 0.3961, 0, 0.5834], ["O", "8j", 0.1165, 0.2238, 0.8932]], "relaxed_in": "r²SCAN+U (U = 1 eV on V)", "starting_structure": "a calculated one from the Alexandria database"}, "values": {"infrared_active_lines": 18, "strongest_line_cm-1": 228, "its_intensity_km_per_mol": 2509, "total_intensity_km_per_mol": 15168, "highest_polar_longitudinal_frequency_cm-1": 846, "lines": [{"frequency_cm-1": 164, "symmetry": "Bu (⊥ b)", "relative_intensity": 34, "raman_active": false, "kinetic_energy": "V 86%"}, {"frequency_cm-1": 165, "symmetry": "Bg", "relative_intensity": null, "raman_active": true, "kinetic_energy": "V 62%, Mg 34%"}, {"frequency_cm-1": 216, "symmetry": "Ag", "relative_intensity": null, "raman_active": true, "kinetic_energy": "O 60%, Mg 37%"}, {"frequency_cm-1": 227, "symmetry": "Au (∥ b)", "relative_intensity": 0, "raman_active": false, "kinetic_energy": "Mg 56%, V 38%"}, {"frequency_cm-1": 228, "symmetry": "Bu (⊥ b)", "relative_intensity": 100, "raman_active": false, "kinetic_energy": "O 54%, Mg 30%, V 16%"}, {"frequency_cm-1": 232, "symmetry": "Bg", "relative_intensity": null, "raman_active": true, "kinetic_energy": "V 71%, Mg 17%"}, {"frequency_cm-1": 247, "symmetry": "Ag", "relative_intensity": null, "raman_active": true, "kinetic_energy": "Mg 57%, O 36%"}, {"frequency_cm-1": 251, "symmetry": "Bu (⊥ b)", "relative_intensity": 6, "raman_active": false, "kinetic_energy": "Mg 63%, V 27%"}, {"frequency_cm-1": 265, "symmetry": "Ag", "relative_intensity": null, "raman_active": true, "kinetic_energy": "Mg 76%"}, {"frequency_cm-1": 272, "symmetry": "Au (∥ b)", "relative_intensity": 3, "raman_active": false, "kinetic_energy": "V 63%, Mg 22%"}, {"frequency_cm-1": 281, "symmetry": "Bg", "relative_intensity": null, "raman_active": true, "kinetic_energy": "O 99%"}, {"frequency_cm-1": 300, "symmetry": "Bu (⊥ b)", "relative_intensity": 97, "raman_active": false, "kinetic_energy": "O 55%, Mg 38%"}, {"frequency_cm-1": 323, "symmetry": "Au (∥ b)", "relative_intensity": 88, "raman_active": false, "kinetic_energy": "O 77%, V 17%"}, {"frequency_cm-1": 329, "symmetry": "Bg", "relative_intensity": null, "raman_active": true, "kinetic_energy": "Mg 40%, V 35%, O 25%"}, {"frequency_cm-1": 334, "symmetry": "Bu (⊥ b)", "relative_intensity": 16, "raman_active": false, "kinetic_energy": "O 58%, Mg 22%, V 20%"}, {"frequency_cm-1": 342, "symmetry": "Au (∥ b)", "relative_intensity": 47, "raman_active": false, "kinetic_energy": "O 87%", "motion": "stretches V–O"}, {"frequency_cm-1": 365, "symmetry": "Bu (⊥ b)", "relative_intensity": 8, "raman_active": false, "kinetic_energy": "O 85%"}, {"frequency_cm-1": 374, "symmetry": "Ag", "relative_intensity": null, "raman_active": true, "kinetic_energy": "V 51%, Mg 27%, O 22%"}, {"frequency_cm-1": 388, "symmetry": "Bg", "relative_intensity": null, "raman_active": true, "kinetic_energy": "O 93%", "motion": "stretches V–O"}, {"frequency_cm-1": 396, "symmetry": "Ag", "relative_intensity": null, "raman_active": true, "kinetic_energy": "O 99%"}, {"frequency_cm-1": 446, "symmetry": "Ag", "relative_intensity": null, "raman_active": true, "kinetic_energy": "O 98%"}, {"frequency_cm-1": 452, "symmetry": "Au (∥ b)", "relative_intensity": 51, "raman_active": false, "kinetic_energy": "O 92%", "motion": "stretches V–O"}, {"frequency_cm-1": 453, "symmetry": "Bu (⊥ b)", "relative_intensity": 5, "raman_active": false, "kinetic_energy": "V 56%, O 43%"}, {"frequency_cm-1": 466, "symmetry": "Bg", "relative_intensity": null, "raman_active": true, "kinetic_energy": "O 90%", "motion": "stretches V–O"}, {"frequency_cm-1": 491, "symmetry": "Bg", "relative_intensity": null, "raman_active": true, "kinetic_energy": "O 93%", "motion": "stretches V–O"}, {"frequency_cm-1": 498, "symmetry": "Bu (⊥ b)", "relative_intensity": 5, "raman_active": false, "kinetic_energy": "O 92%", "motion": "stretches V–O"}, {"frequency_cm-1": 524, "symmetry": "Au (∥ b)", "relative_intensity": 9, "raman_active": false, "kinetic_energy": "O 87%", "motion": "stretches V–O"}, {"frequency_cm-1": 558, "symmetry": "Ag", "relative_intensity": null, "raman_active": true, "kinetic_energy": "O 92%", "motion": "stretches V–O"}, {"frequency_cm-1": 566, "symmetry": "Bu (⊥ b)", "relative_intensity": 87, "raman_active": false, "kinetic_energy": "O 55%, V 40%", "motion": "stretches V–O"}, {"frequency_cm-1": 629, "symmetry": "Bu (⊥ b)", "relative_intensity": 14, "raman_active": false, "kinetic_energy": "O 87%", "motion": "stretches V–O"}, {"frequency_cm-1": 629, "symmetry": "Bg", "relative_intensity": null, "raman_active": true, "kinetic_energy": "O 84%", "motion": "stretches V–O"}, {"frequency_cm-1": 638, "symmetry": "Ag", "relative_intensity": null, "raman_active": true, "kinetic_energy": "O 85%", "motion": "stretches V–O"}, {"frequency_cm-1": 650, "symmetry": "Au (∥ b)", "relative_intensity": 8, "raman_active": false, "kinetic_energy": "O 96%", "motion": "stretches V–O"}, {"frequency_cm-1": 676, "symmetry": "Bu (⊥ b)", "relative_intensity": 26, "raman_active": false, "kinetic_energy": "O 74%, V 26%", "motion": "stretches V–O"}, {"frequency_cm-1": 695, "symmetry": "Ag", "relative_intensity": null, "raman_active": true, "kinetic_energy": "O 99%", "motion": "stretches V–O"}, {"frequency_cm-1": 711, "symmetry": "Ag", "relative_intensity": null, "raman_active": true, "kinetic_energy": "O 95%", "motion": "stretches V–O"}]}, "ground_state": {"method": "r²SCAN+U", "program": "dft", "energy_above_hull_meV_per_atom": 55, "magnetic_order": "antiferromagnetic"}, "notes_on_the_results": {"notes": ["The second strongest line, at 300 cm⁻¹, is 97% as strong as the strongest, so a small error could make them change places.", "The Born charges, as means over directions and each element's atoms, are 2.46 for Mg, 4.61 for V and −2.34 for O. A line's dipole needn't follow from the mean Born charges, since their principal values run from 2.02 to 3.21 for Mg, from 2.08 to 7.97 for V and from −3.63 to −1.20 for O.", "The remaining notes are on the crystal's structure and ground state.", "The crystal's relaxation began in space group P2 with 26 atoms in the primitive cell, and ended within 0.03 Å of the higher symmetry of space group C2/m.", "Another structure of this formula, one from the Materials Project in space group P31c, lies 12 meV per atom below the crystal.", "Relaxing the crystal in its magnetic order failed or led to another order, so its structure is not its own minimum."]}, "run_times": {"this_property": ["r²SCAN+U finite-difference Γ-point phonons with their ground state (26 atoms, 96 k-points, spin-polarised): 12 min on 16 vCPUs (AMD EPYC).", "r²SCAN+U single point with Berry-phase polarisation, 40 runs (26 atoms, 224 k-points, spin-polarised): 27 s to 3.6 min each on 16 vCPUs, summing to 63 min.", "HSE06 single point (26 atoms, 30 k-points, spin-polarised): 5.9 min on 16 vCPUs (AMD EPYC).", "HSE06 DFPT permittivity and Born charges with their ground state (26 atoms, 30 k-points, further k-points of its own for the field's response, spin-polarised): 5.9 min on 32 vCPUs (AMD EPYC).", "Together these used 25 vCPU-hours."]}}